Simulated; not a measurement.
{"material": "amorphous SiO₂/largely crystalline HfO₂ with an oxide layer of 75% La and 25% Ga", "family": "dipole layers between amorphous silica and largely crystalline hafnia", "design": {"dopant": "La", "codopant": "Ga", "share": 25}, "added_cations_1e14_per_cm2": {"Ga": 1.81, "La": 5.44}, "method": "Learned potentials made this structure. NEP89 quenched the two films, and PET-MAD relaxed them, and then, with every mass set to 25 u, melted the middle of the stack at 5000 K, held it at 3200 K for 4.5 ps, cooled it to 1400 K in 9 ps and then to 100 K, and relaxed it. r²SCAN at 500 eV (PAW, Γ point, dipole correction) then relaxed it for up to 12 steps, towards 0.12 eV/Å. Atoms tagged 0 stayed where the potentials put them, and those tagged 2 moved as one body. The undoped stacks' and crystalline oxides' values were calculated beforehand in the DFT code, with the same PAW files. A threshold shift is the vacuum step of a blank, which is the same stack with a layer of HfO₂, less this stack's.", "check_against_measurements": "This method missed its check: for six elements, differences between mean shifts were 0.32 V off, where 0.25 was allowed and predicting no change gives 0.44. That supports a large change's direction, and not its size. The other quantities are unchecked. No measured shift was compared for Ga.", "limits": "There is no silicon channel, gate metal or fixed charge, and the layer was put at the interface by hand. The potentials have no explicit long-range electrostatics. PET-MAD's energies favour large dipoles more than r²SCAN's do, so it probably exaggerates differences between layers. The slab's free faces can set its gap. The melt's height is fixed by an assumed volume for each oxide, which the added thickness mostly repeats.", "note": "This is one small glass. Its step scatters from glass to glass by 0.6 to 1.2 V, depending on the layer, so only the mean of many is a prediction. A state's shares are as the DFT code divides it among the atoms, and another division would give other shares.", "zero_of_the_shifts": "The blank only adds HfO₂ to HfO₂, which should shift nothing, yet its vacuum step lies 0.26 ± 0.05 V from that of the stack with no layer, for an unknown cause. So the zero of these shifts is unsure by about that much, and those from the blank were mostly more negative than the measured ones.", "threshold_shift_of_all_cells_V": {"mean": -0.557, "standard_error": 0.062, "cells": 128, "mean_from_the_stack_with_no_layer": -0.292}, "r2SCAN": {"vacuum_step_hafnia_less_silica_eV": -0.413, "slab_gap_eV": 4.003, "highest_filled_state_shares": {"Si": 0.0, "O": 0.95, "Hf": 0.04, "La": 0.0, "Ga": 0.0}, "lowest_empty_state_shares": {"Si": 0.06, "O": 0.38, "Hf": 0.02, "La": 0.5, "Ga": 0.04}, "threshold_shift_V": -1.188, "largest_force_left_eV_per_angstrom": 0.12, "dopants": {"Ga": {"effective_coordination_number": 3.87, "oxygen_bond_angstrom": 1.841, "share_of_its_oxygens_on_Si": 0.38, "share_of_its_oxygens_on_Hf": 0.5}, "La": {"effective_coordination_number": 5.92, "oxygen_bond_angstrom": 2.449, "share_of_its_oxygens_on_Si": 0.45, "share_of_its_oxygens_on_Hf": 0.62}}, "Si_O_Si_bridges": 41, "oxygens_on_one_Si": 14, "O_O_bonds": 0}, "structure_from_the_learned_potentials": {"cell_angstrom": [10.5, 10.5, 29.0], "elements": "Si Si Si Si O Si O O O O O O O O Si O Si O O O O Si Si O Si O Si Si O Si O Si O O Si O O Si Si O Si O O O Si O Si O O O O O O O O Si O O O Si O O O O O O Si O O O Si O O O O Hf Hf Hf O O Hf O Hf O Hf O O Hf O O Hf Hf O O Hf Hf O O Hf Hf O O O O Hf O O Hf O Hf O O Hf O O O O O O O Hf O O O O Hf Hf O O O O O Hf Hf O O O O O O O O Hf Hf La Ga O O O O O Ga O La O La O O La La O La O O", "tags": "10110101010010101001100110010000001010010001110011011111001011010101111012222222211112211112212111111122111221212121221211121121221112221212222211111111111111111111", "positions_angstrom": [[5.901, 1.993, 16.69], [0.029, 0.477, 6.175], [5.37, 1.608, 11.242], [2.625, 2.005, 9.943], [0.359, 4.674, 5.536], [9.534, 4.266, 11.055], [9.82, 3.483, 7.558], [5.122, 2.063, 12.762], [0.684, 6.24, 7.746], [6.683, 0.535, 11.338], [0.181, 1.954, 5.524], [3.672, 9.9, 7.828], [10.368, 7.36, 9.967], [10.15, 7.222, 5.547], [4.711, 3.813, 9.457], [7.643, 7.976, 5.625], [10.345, 6.001, 9.096], [6.54, 6.491, 7.423], [8.519, 3.264, 5.255], [3.775, 9.141, 10.902], [1.468, 8.377, 11.712], [5.299, 6.483, 8.435], [2.772, 0.63, 7.226], [6.696, 6.993, 12.973], [8.175, 10.292, 11.163], [7.267, 3.893, 7.478], [9.726, 9.904, 8.696], [6.138, 8.063, 14.102], [4.418, 3.445, 7.927], [9.18, 8.419, 6.052], [9.658, 9.838, 5.376], [4.358, 3.107, 6.356], [4.987, 6.878, 5.344], [2.139, 1.494, 8.454], [0.176, 1.722, 11.949], [1.559, 10.446, 6.384], [2.707, 9.21, 13.691], [0.732, 6.16, 6.116], [6.57, 6.749, 5.835], [5.093, 7.976, 9.047], [3.713, 6.039, 6.007], [9.44, 8.628, 7.671], [3.912, 6.239, 7.611], [5.775, 2.879, 10.264], [3.754, 8.879, 9.23], [3.641, 6.992, 12.638], [8.556, 4.02, 8.432], [9.779, 0.637, 7.62], [5.764, 3.575, 17.1], [0.138, 2.343, 18.156], [2.232, 6.563, 5.614], [1.259, 1.887, 10.753], [5.308, 5.33, 9.597], [8.723, 5.471, 11.738], [8.61, 3.409, 9.949], [1.096, 8.372, 10.142], [7.074, 5.351, 5.184], [8.817, 5.601, 8.756], [0.998, 0.956, 13.081], [9.993, 3.36, 5.947], [0.305, 4.839, 10.152], [3.937, 1.145, 10.5], [3.708, 4.437, 5.659], [0.521, 9.807, 9.641], [3.584, 1.677, 6.268], [5.313, 6.934, 14.992], [7.146, 3.866, 5.853], [3.225, 3.546, 10.104], [2.347, 8.041, 9.174], [8.387, 10.004, 9.598], [3.066, 8.462, 12.263], [5.812, 2.971, 5.623], [2.576, 10.141, 18.115], [0.716, 6.824, 23.763], [7.719, 6.823, 23.756], [4.219, 0.204, 22.285], [5.968, 2.869, 23.386], [7.718, 0.206, 22.287], [5.968, 4.34, 21.993], [9.47, 6.868, 21.8], [9.467, 2.868, 23.392], [1.102, 0.145, 15.926], [4.523, 9.64, 18.465], [7.269, 8.627, 15.179], [9.753, 6.434, 16.083], [5.97, 6.867, 21.8], [9.469, 4.34, 22.001], [8.007, 4.027, 17.19], [9.319, 0.846, 11.645], [4.725, 8.595, 16.778], [10.19, 1.763, 16.145], [7.719, 5.454, 22.282], [7.714, 4.016, 23.813], [0.77, 5.661, 20.16], [0.719, 5.456, 22.288], [6.75, 7.553, 16.872], [4.434, 0.456, 20.134], [5.829, 6.048, 18.012], [4.337, 4.597, 18.277], [0.654, 9.521, 17.663], [5.599, 0.967, 17.931], [9.481, 5.2, 18.022], [2.465, 1.62, 21.803], [2.467, 9.592, 22.002], [9.394, 1.324, 19.424], [9.392, 3.619, 15.904], [0.718, 7.981, 19.064], [0.716, 0.206, 22.288], [5.97, 1.617, 21.802], [5.839, 7.022, 19.791], [2.464, 6.871, 21.804], [7.788, 2.815, 18.979], [4.218, 5.455, 22.284], [5.466, 9.398, 13.554], [4.22, 6.821, 23.758], [4.025, 8.177, 19.752], [9.467, 9.591, 21.996], [4.219, 4.014, 23.811], [4.199, 5.655, 20.137], [5.969, 9.589, 21.996], [6.113, 1.805, 19.772], [7.659, 0.463, 20.175], [7.691, 6.076, 20.124], [0.718, 1.574, 23.763], [8.79, 7.61, 17.64], [9.537, 6.591, 19.41], [2.468, 2.868, 23.388], [0.59, 0.443, 20.098], [7.717, 9.265, 23.813], [0.715, 9.266, 23.814], [2.978, 6.204, 17.897], [2.858, 3.482, 17.527], [2.362, 6.902, 19.664], [2.467, 8.119, 23.39], [4.219, 9.263, 23.812], [0.718, 4.017, 23.816], [9.514, 0.135, 17.747], [7.718, 1.574, 23.762], [4.577, 3.117, 19.589], [4.217, 1.572, 23.757], [2.468, 4.341, 21.999], [9.468, 1.62, 21.806], [5.969, 8.117, 23.386], [9.467, 8.118, 23.386], [0.029, 9.401, 14.039], [8.496, 7.038, 12.629], [9.187, 0.627, 14.727], [10.086, 3.225, 12.175], [8.44, 8.995, 12.138], [5.028, 1.458, 15.463], [7.708, 5.796, 16.114], [2.056, 4.124, 15.972], [1.383, 2.594, 15.286], [2.917, 1.007, 14.479], [9.554, 7.136, 14.128], [3.009, 7.247, 15.714], [0.538, 8.147, 16.178], [7.461, 1.979, 16.273], [6.944, 0.631, 14.151], [2.378, 1.852, 19.327], [3.487, 4.866, 14.946], [4.896, 5.24, 13.321], [6.434, 8.568, 18.698], [1.058, 5.634, 15.91]]}, "structure_after_r2SCAN": {"cell_angstrom": [10.5, 10.5, 29.0], "elements": "Si Si Si Si O Si O O O O O O O O Si O Si O O O O Si Si O Si O Si Si O Si O Si O O Si O O Si Si O Si O O O Si O Si O O O O O O O O Si O O O Si O O O O O O Si O O O Si O O O O Hf Hf Hf O O Hf O Hf O Hf O O Hf O O Hf Hf O O Hf Hf O O Hf Hf O O O O Hf O O Hf O Hf O O Hf O O O O O O O Hf O O O O Hf Hf O O O O O Hf Hf O O O O O O O O Hf Hf La Ga O O O O O Ga O La O La O O La La O La O O", "tags": "10110101010010101001100110010000001010010001110011011111001011010101111012222222211112211112212111111122111221212121221211121121221112221212222211111111111111111111", "positions_angstrom": [[5.813, 2.344, 16.48], [0.029, 0.477, 6.175], [5.343, 1.689, 11.187], [2.576, 2.082, 9.927], [0.359, 4.674, 5.536], [9.476, 4.338, 11.052], [9.82, 3.483, 7.558], [5.177, 2.25, 12.673], [0.684, 6.24, 7.746], [6.636, 0.611, 11.249], [0.181, 1.954, 5.524], [3.672, 9.9, 7.828], [10.345, 7.404, 9.934], [10.15, 7.222, 5.547], [4.689, 3.85, 9.438], [7.643, 7.976, 5.625], [10.334, 6.027, 9.096], [6.54, 6.491, 7.423], [8.519, 3.264, 5.255], [3.739, 9.221, 10.837], [1.459, 8.41, 11.67], [5.299, 6.483, 8.435], [2.772, 0.63, 7.226], [6.61, 7.184, 12.781], [8.125, 10.388, 11.081], [7.267, 3.893, 7.478], [9.726, 9.904, 8.696], [6.049, 8.279, 13.888], [4.418, 3.445, 7.927], [9.18, 8.419, 6.052], [9.658, 9.838, 5.376], [4.358, 3.107, 6.356], [4.987, 6.878, 5.344], [2.139, 1.494, 8.454], [0.112, 1.831, 11.853], [1.559, 10.446, 6.384], [2.62, 9.342, 13.621], [0.732, 6.16, 6.116], [6.57, 6.749, 5.835], [5.082, 7.978, 9.036], [3.713, 6.039, 6.007], [9.44, 8.628, 7.671], [3.912, 6.239, 7.611], [5.766, 2.887, 10.156], [3.739, 8.878, 9.205], [3.622, 7.125, 12.633], [8.556, 4.02, 8.432], [9.779, 0.637, 7.62], [5.691, 3.922, 16.882], [0.037, 2.636, 17.876], [2.232, 6.563, 5.614], [1.156, 2.058, 10.638], [5.307, 5.35, 9.6], [8.623, 5.542, 11.681], [8.592, 3.431, 9.948], [1.096, 8.392, 10.109], [7.074, 5.351, 5.184], [8.817, 5.601, 8.756], [0.979, 1.049, 12.928], [9.993, 3.36, 5.947], [0.276, 4.894, 10.18], [3.858, 1.234, 10.56], [3.708, 4.437, 5.659], [0.529, 9.837, 9.623], [3.584, 1.677, 6.268], [5.312, 7.176, 14.869], [7.146, 3.866, 5.853], [3.194, 3.618, 10.063], [2.338, 8.032, 9.138], [8.356, 10.034, 9.535], [3.046, 8.574, 12.224], [5.812, 2.971, 5.623], [2.498, 10.502, 17.862], [0.628, 7.215, 23.535], [7.631, 7.214, 23.528], [4.13, 0.596, 22.057], [5.88, 3.26, 23.158], [7.63, 0.598, 22.059], [5.88, 4.731, 21.765], [9.382, 7.259, 21.572], [9.379, 3.26, 23.164], [0.973, 0.39, 15.706], [4.452, 9.982, 18.21], [7.199, 8.904, 14.914], [9.722, 6.655, 15.9], [5.881, 7.258, 21.572], [9.381, 4.731, 21.774], [7.948, 4.326, 16.972], [9.278, 0.946, 11.515], [4.626, 8.974, 16.503], [10.109, 2.065, 15.895], [7.631, 5.845, 22.055], [7.626, 4.408, 23.585], [0.684, 6.012, 19.939], [0.63, 5.847, 22.06], [6.69, 7.848, 16.652], [4.351, 0.817, 19.893], [5.724, 6.398, 17.784], [4.246, 4.943, 18.052], [0.571, 9.835, 17.456], [5.526, 1.319, 17.717], [9.429, 5.495, 17.818], [2.377, 2.011, 21.575], [2.379, 9.984, 21.774], [9.299, 1.64, 19.175], [9.326, 3.931, 15.667], [0.629, 8.323, 18.856], [0.628, 0.598, 22.061], [5.882, 2.008, 21.575], [5.737, 7.381, 19.561], [2.376, 7.262, 21.577], [7.713, 3.143, 18.746], [4.13, 5.846, 22.056], [5.308, 9.569, 13.324], [4.132, 7.212, 23.531], [3.924, 8.535, 19.487], [9.379, 9.982, 21.769], [4.131, 4.405, 23.583], [4.112, 6.02, 19.911], [5.881, 9.98, 21.768], [6.025, 2.168, 19.556], [7.568, 0.819, 19.95], [7.595, 6.433, 19.894], [0.629, 1.965, 23.536], [8.69, 7.892, 17.433], [9.445, 6.918, 19.189], [2.38, 3.26, 23.161], [0.494, 0.798, 19.875], [7.628, 9.656, 23.585], [0.627, 9.658, 23.586], [2.871, 6.522, 17.685], [2.772, 3.774, 17.349], [2.272, 7.25, 19.444], [2.379, 8.51, 23.162], [4.131, 9.655, 23.585], [0.63, 4.408, 23.588], [9.407, 0.419, 17.53], [7.63, 1.965, 23.534], [4.517, 3.492, 19.376], [4.129, 1.963, 23.53], [2.38, 4.732, 21.772], [9.379, 2.011, 21.578], [5.88, 8.508, 23.158], [9.379, 8.509, 23.158], [-0.102, 9.587, 13.88], [8.416, 7.158, 12.5], [9.093, 0.905, 14.503], [10.012, 3.308, 12.183], [8.402, 9.109, 12.053], [4.92, 1.791, 15.28], [7.645, 6.073, 15.917], [2.0, 4.366, 15.776], [1.335, 2.84, 15.06], [2.838, 1.139, 14.395], [9.491, 7.294, 13.958], [2.945, 7.494, 15.478], [0.454, 8.385, 16.01], [7.363, 2.306, 16.026], [6.846, 0.826, 14.041], [2.316, 2.165, 19.118], [3.503, 5.087, 14.878], [4.952, 5.362, 13.29], [6.337, 8.912, 18.451], [1.018, 5.868, 15.638]]}, "run_times": ["melt and quench of 2 cells with the learned potential PET-MAD, 64 runs (164 atoms): 2,234 to 7,259 s each on 4 vCPUs (AMD EPYC, Intel Xeon).", "r²SCAN relaxation, 128 runs (164 atoms): 120 to 1,363 s each on 16 vCPUs (AMD EPYC, Intel Xeon).", "HSE06 single point, 4 runs (164 atoms): 431 to 812 s each on 16 vCPUs (AMD EPYC, Intel Xeon)."]}